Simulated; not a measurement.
{"formula": "CrO(PO4)", "space_group": "Cc", "property": "effective masses", "method": {"name": "r²SCAN+U without spin–orbit coupling or phonons, as the bare bands' conductivity masses, averaged over each edge's carriers at 300 K", "program": "The DFT code and BoltzTraP2 26.3.1"}, "notes": ["A carrier's mass is the harmonic mean over directions.", "The distance to the next band is the least at one k-point, among the states within 0.1 eV of the edge.", "The moments are held in their order, which a real crystal may have lost at 300 K. Another order, even of nearly the same energy, can halve or double a heavy mass.", "These masses can depend strongly on the U, and with the same U two codes differed by a quarter in one of our tests. Real carriers in such a crystal may hop as small polarons, which are left out.", "The remaining notes are on the crystal's structure and ground state.", "In our tests on oxides, the gap in r²SCAN with a U missed measured ones by 0.5 eV on average, and was about as often too wide as too narrow.", "r²SCAN+U can choose the wrong magnetic order, or give one to a crystal that really has none."], "caution": "Some of these results are doubtful; see the notes after them.", "structure": {"cell": {"a": 7.198, "b": 6.843, "c": 7.162, "beta": 113.54}, "sites": [["Cr", "4a", 0, 0.2228, 0], ["P", "4a", 0.1995, 0.3777, 0.7025], ["O", "4a", 0.0485, 0.5098, 0.5384], ["O", "4a", 0.0826, 0.2379, 0.7847], ["O", "4a", 0.1827, 0.1407, 0.1811], ["O", "4a", 0.3041, 0.2394, 0.6044], ["O", "4a", 0.3577, 0.4958, 0.8725]], "relaxed_in": "r²SCAN+U (U = 1 eV on Cr)", "starting_structure": "a calculated one from the Open Quantum Materials Database"}, "values": {"electron_mass_mₑ": 20, "electron_masses_by_direction_mₑ": {"at 7° from [101]": 11, "at 8° from [10−1]": 31, "along b": 41}, "electron_density_of_states_mass_mₑ": 18, "effective_density_of_conduction_states_at_300_K_per_cm3": 1.9e+21, "distance_to_the_next_conduction_band_of_its_spin_eV": 0.0, "hole_mass_mₑ": 4.5, "hole_masses_by_direction_mₑ": {"at 13° from a": 3.1, "along b": 4.6, "at 13° from the normal to the ab plane": 8.3}, "hole_density_of_states_mass_mₑ": 4.3, "effective_density_of_valence_states_at_300_K_per_cm3": 2.2e+20, "distance_to_the_next_valence_band_of_its_spin_eV": 0.06}, "ground_state": {"method": "r²SCAN+U", "program": "dft", "energy_above_hull_meV_per_atom": 32, "magnetic_order": "antiferromagnetic"}, "notes_on_the_results": {"notes": ["The gap of these bands, 1.70 eV, is well under HSE06's, 3.23, but HSE06 can overstate the gaps of such compounds, so either may be the nearer.", "The magnetic cell is twice as large as the crystal's primitive cell. That folds the bands, so the next band can be the same one, brought from another wavevector.", "The remaining notes are on the crystal's structure and ground state.", "Another structure of this formula, one from the Materials Project in space group P4/n, lies 5 meV per atom below the crystal."], "on_the_method": {"known_error": "We have no test on magnets or on bands as narrow as its electrons' and holes', whose masses depend strongly on the functional and the U, and whose real carriers often hop as small polarons."}}, "run_times": {"this_property": ["r²SCAN+U single point with band energies, 6 runs (28 atoms, 126 k-points, spin-polarised): from 25 s (bands at 1 k-point) to 2.7 min (bands at 320 k-points) on 16 vCPUs (AMD EPYC), summing to 8.4 min.", "BoltzTraP2, band interpolation and Boltzmann transport (28 atoms, 16 bands, 338 irreducible k-points): 8 s on 4 vCPUs (Intel Xeon).", "Together these used 2.2 vCPU-hours."]}}